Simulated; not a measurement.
{"material": "amorphous Ga₉₅Zn₅ oxide", "family": "amorphous oxide semiconductors", "design": {"base": "Ga", "second": "Zn", "second_percent": 5, "third": null, "third_percent": 0, "fourth": null, "fourth_percent": 0}, "nominal_atomic_percent": {"Ga": 38.38, "O": 59.6, "Zn": 2.02}, "method": "One cell of this glass, which learned potentials quenched from the melt and DFT then relaxed. One cell's values scatter about the glass's. Springs kept the hot anions from pairing. So fast a quench leaves more disorder than a real glass has, and the composition may really crystallise or unmix. VASP then calculated the cells in r²SCAN+rVV10 at one k-point, without spin. A cell counts as relaxed if no force is over 0.15 eV/Å. A learned potential proposes how the ions follow a strain or a field, and directions in which it slides are pinned. That can leave one cell's modulus a fifth too high. The moduli are Voigt's averages, an upper bound. Neighbours are counted within 1.32 times the cation's usual distance to its three nearest anions, and their means are over the cations. The mean bond length averages each kind of bond's median. The formation energy is from the elements' crystals and molecules, whose runs had their own cutoff and k-meshes, with no correction. The electrons' responses are plain r²SCAN's. The spectrum is of independent electrons on a finer mesh, with the empty bands raised by HSE06's shift. Tauc's line is fitted where α is 30,000 to 200,000 per cm, and no gap is given where it ends well below the cells' lowest transitions. The index is at 633 nm, from ε∞ in a finite field, with that spectrum's dispersion.", "check_against_measurements": {"summary": "Against measurements on dense films and bulk glasses of oxides and oxynitrides, this method's mean error, and its root-mean-square error in a change, were: density 1% low and 5% (45 cases); Young's modulus 18% low and 21% (29 cases); index 1% high and 3% (34 cases); dielectric constant κ 3% low and 37% (76 cases); Tauc gap 13% low and 23% (31 cases, and 1 with no value). Over amorphous materials of all sorts, they were 1% high and 2% for 50 bond lengths, and 1% high and 13% for 53 coordination numbers. No formation energy or thermal conductivity was compared.", "properties": {"density": {"bar": "met", "least_change_taken_as_resolved": "12%"}, "Young's modulus": {"bar": "missed, with an error in a change of 21% (23% among films), against a bar of 11% and 64% for predicting no change", "least_change_taken_as_resolved": "26%"}, "refractive index": {"bar": "missed, with an error in a change of 4.1% among films, against a bar of 3.5% and 19% for predicting no change", "least_change_taken_as_resolved": "7%"}, "dielectric constant κ": {"bar": "missed, with an error in a change of 37% (45% among films), against a bar of 15% and 90% for predicting no change", "least_change_taken_as_resolved": "57%"}, "mean bond length": {"bar": "missed, with an error in a change of 2.7% among films, against a bar of 2% and 22% for predicting no change", "least_change_taken_as_resolved": "4%"}, "mean coordination number": {"bar": "missed, with an error in a change of 13% (15% among films), against a bar of 10% and 69% for predicting no change", "least_change_taken_as_resolved": "17%"}}}, "atoms_in_the_cell": {"Ga": 38, "O": 59, "Zn": 2}, "density_g_per_cm3": 5.3, "youngs_modulus_gpa": 124.468, "mean_coordination": 4.525, "mean_bond_length_angstrom": 1.897, "formation_energy_ev_per_atom": -2.003, "static_dielectric_constant": 11.154, "refractive_index": 1.897, "bulk_modulus_gpa": 98.804, "shear_modulus_gpa": 48.242, "electronic_dielectric_constant": 3.493, "hse06_gap_between_levels_at_gamma_ev": 3.479, "failures": [], "structure_from_the_learned_potential": {"cubic_cell_side_angstrom": 10.554, "positions_angstrom": {"Ga": [[8.386, 4.899, 4.195], [9.74, 2.695, 2.697], [8.941, 4.483, 9.314], [1.107, 1.651, 5.036], [8.925, 0.126, 9.608], [10.015, 6.804, 1.015], [4.952, 3.882, 6.657], [7.837, 2.587, 6.577], [1.71, 8.018, 6.127], [1.15, 0.353, 8.06], [5.608, 9.499, 4.184], [9.692, 6.088, 6.702], [7.313, 10.159, 1.937], [10.268, 9.609, 1.545], [2.246, 9.636, 3.586], [0.301, 3.35, 7.607], [3.336, 2.487, 9.042], [6.553, 2.385, 9.283], [2.085, 7.826, 0.454], [9.321, 9.025, 6.927], [4.469, 6.861, 5.915], [3.99, 10.397, 1.343], [3.026, 6.842, 3.261], [1.373, 1.253, 0.795], [1.204, 4.275, 0.376], [6.598, 10.22, 7.277], [3.682, 3.777, 4.124], [8.565, 0.296, 4.424], [5.008, 6.338, 0.534], [4.307, 3.118, 1.042], [7.427, 4.423, 1.239], [6.287, 6.972, 3.299], [1.007, 4.853, 4.458], [6.906, 6.98, 8.303], [6.326, 9.198, 10.095], [3.947, 0.938, 5.987], [10.043, 7.854, 4.26], [3.614, 5.88, 8.441]], "O": [[5.868, 7.658, 4.968], [7.826, 0.782, 6.19], [8.765, 6.435, 5.138], [6.746, 8.668, 2.842], [2.911, 6.842, 7.077], [10.021, 4.395, 3.489], [9.928, 10.32, 8.089], [4.636, 2.541, 5.372], [8.982, 0.063, 2.544], [0.866, 9.151, 4.773], [5.777, 10.397, 0.85], [2.164, 8.086, 2.297], [0.534, 2.852, 1.42], [8.888, 9.16, 5.134], [4.709, 6.785, 2.301], [5.427, 9.395, 8.527], [8.062, 9.458, 0.183], [7.325, 0.751, 8.833], [3.58, 4.067, 7.947], [10.545, 7.666, 7.077], [8.823, 5.518, 0.43], [2.587, 5.096, 3.288], [2.104, 9.477, 7.452], [0.885, 6.661, 4.721], [0.264, 4.679, 6.358], [0.271, 8.317, 0.161], [6.319, 7.301, 10.114], [0.952, 1.807, 6.894], [5.376, 6.217, 7.608], [6.342, 3.127, 7.581], [4.933, 2.225, 10.044], [9.044, 3.105, 7.832], [3.194, 1.495, 1.306], [7.653, 8.609, 7.653], [8.421, 5.864, 8.113], [4.569, 5.075, 5.288], [3.26, 7.872, 4.816], [7.302, 5.551, 2.844], [4.832, 3.189, 2.799], [2.545, 0.556, 4.86], [6.752, 0.53, 3.654], [1.22, 10.524, 2.225], [1.11, 5.989, 0.917], [9.667, 7.927, 2.452], [10.231, 0.504, 0.237], [3.162, 9.365, 0.006], [3.769, 1.14, 7.792], [5.27, 10.187, 5.906], [1.748, 1.476, 9.45], [3.446, 6.643, 10.106], [0.286, 4.242, 9.262], [9.956, 1.676, 4.313], [7.949, 2.978, 2.34], [2.911, 3.789, 10.518], [4.095, 9.859, 3.111], [5.64, 4.634, 0.615], [1.936, 3.242, 4.697], [7.489, 3.53, 5.043], [7.791, 3.347, 10.203]], "Zn": [[6.423, 2.472, 3.662], [3.585, 9.787, 8.656]]}}, "structure_relaxed_by_dft": {"cubic_cell_side_angstrom": 10.528, "positions_angstrom": {"Ga": [[8.367, 4.874, 4.174], [9.695, 2.639, 2.68], [8.929, 4.447, 9.296], [1.109, 1.629, 5.026], [8.901, 0.128, 9.574], [9.965, 6.813, 0.991], [4.97, 3.9, 6.635], [7.835, 2.575, 6.581], [1.714, 8.008, 6.113], [1.151, 0.35, 8.054], [5.59, 9.465, 4.167], [9.651, 6.057, 6.699], [7.293, 10.155, 1.935], [10.236, 9.607, 1.532], [2.241, 9.616, 3.575], [0.351, 3.354, 7.595], [3.334, 2.486, 9.017], [6.528, 2.361, 9.273], [2.069, 7.818, 0.443], [9.3, 8.997, 6.896], [4.46, 6.852, 5.901], [3.978, 10.397, 1.333], [2.947, 6.814, 3.27], [1.373, 1.27, 0.795], [1.212, 4.291, 0.398], [6.576, 10.175, 7.259], [3.677, 3.763, 4.104], [8.54, 0.298, 4.422], [4.98, 6.324, 0.552], [4.299, 3.126, 1.046], [7.403, 4.393, 1.238], [6.26, 6.949, 3.289], [1.002, 4.82, 4.429], [6.879, 6.956, 8.298], [6.314, 9.17, 10.078], [3.95, 0.936, 5.978], [10.017, 7.83, 4.241], [3.585, 5.846, 8.428]], "O": [[5.88, 7.638, 4.972], [7.806, 0.771, 6.186], [8.771, 6.421, 5.105], [6.72, 8.642, 2.805], [2.895, 6.813, 7.056], [9.994, 4.361, 3.458], [9.903, 10.296, 8.055], [4.662, 2.533, 5.355], [8.967, 0.123, 2.531], [0.846, 9.143, 4.772], [5.764, 10.395, 0.834], [2.141, 8.095, 2.289], [0.53, 2.86, 1.418], [8.839, 9.123, 5.106], [4.664, 6.768, 2.316], [5.411, 9.31, 8.5], [8.057, 9.43, 0.191], [7.282, 0.72, 8.812], [3.552, 4.041, 7.897], [0.001, 7.633, 7.046], [8.799, 5.495, 0.423], [2.57, 5.043, 3.218], [2.103, 9.45, 7.428], [0.942, 6.65, 4.628], [0.273, 4.672, 6.322], [0.255, 8.327, 0.132], [6.311, 7.268, 10.11], [0.976, 1.797, 6.883], [5.359, 6.151, 7.594], [6.341, 3.13, 7.585], [4.912, 2.201, 10.036], [9.061, 3.08, 7.828], [3.179, 1.524, 1.334], [7.641, 8.568, 7.634], [8.382, 5.825, 8.091], [4.553, 5.076, 5.248], [3.262, 7.885, 4.803], [7.288, 5.534, 2.823], [4.848, 3.198, 2.791], [2.554, 0.541, 4.852], [6.726, 0.52, 3.66], [1.202, 0.004, 2.237], [1.103, 6.013, 0.925], [9.626, 7.935, 2.435], [10.206, 0.532, 0.222], [3.127, 9.377, 0.001], [3.793, 1.123, 7.788], [5.252, 10.138, 5.897], [1.745, 1.495, 9.428], [3.428, 6.648, 10.079], [0.314, 4.262, 9.242], [9.92, 1.68, 4.337], [7.902, 2.949, 2.356], [2.919, 3.816, 10.483], [4.088, 9.846, 3.094], [5.625, 4.615, 0.59], [1.95, 3.221, 4.706], [7.456, 3.545, 5.068], [7.79, 3.291, 10.199]], "Zn": [[6.383, 2.454, 3.709], [3.583, 9.749, 8.632]]}}, "run_times": ["melt and quench on the learned potential PET-MAD-S 1.6 (with VASP's single points, to correct its pressure), 6 runs (99 atoms): 1,808 to 3,902 s each on 16 vCPUs (AMD EPYC, Intel Xeon).", "r²SCAN+rVV10 relaxation in VASP, 6 runs (99 atoms): 481 to 2,089 s each on 16 vCPUs (AMD EPYC, Intel Xeon).", "r²SCAN response to a field in VASP, 4 runs (99 atoms): 1,205 to 2,796 s each on 16 vCPUs (AMD EPYC, Intel Xeon).", "r²SCAN+rVV10 force constants in VASP, 4 runs (99 atoms): 1,207 to 1,872 s each on 16 vCPUs (AMD EPYC).", "r²SCAN+rVV10 elastic constants in VASP, 6 runs (99 atoms): 1,527 to 2,841 s each on 16 vCPUs (AMD EPYC, Intel Xeon).", "HSE06 levels in VASP, 4 runs (99 atoms): 329 to 570 s each on 16 vCPUs (AMD EPYC).", "r²SCAN optical spectrum in VASP, 4 runs (99 atoms): 1,132 to 3,343 s each on 16 vCPUs (AMD EPYC, Intel Xeon)."]}